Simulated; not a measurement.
{"formula": "RbSrIrH6", "space_group": "F-43m", "property": "orbital make-up of the electronic states", "method": {"name": "r²SCAN, with Löwdin's projections of the states", "program": "our DFT code", "known_error": "In our tests on 61 crystals, our DFT code and VASP agreed within 0.05 eV on a centre and 1 point on a share nine times in ten, but another choice of orbitals often changes a share by 10 to 60% of itself, and typically moves a centre by 0.1 eV, or by 0.3 for an early metal's d and 0.7 for a metal's p."}, "notes": ["Our DFT code projects the states on free atoms' orbitals, made orthogonal by Löwdin's method, and our own script averages over energy, so counts and shares are approximate.", "A shell's centre is the mean energy of the middle 80% of its filled states, over all its element's atoms, and its marks are the means around their 10% and 90% points. Its count includes its share of the bonds, so a formally empty shell has one too.", "Energies are from the valence-band top, and states are counted down to −12 eV, or −17 for Rb 4p. A shell may have gaps between its marks, so its centre is a mean and needn't be a level. Weight in a distant band can pull a mark far out, and the centre too.", "The shares of the highest filled and the lowest empty state are means over any states that are degenerate with them. Those within 0.3 eV can differ, since a flatter band nearby can outweigh that state.", "The rest of the states lies in shells that aren't named, such as most elements' outer s, or in no orbital, as between the atoms. Most metals' empty p shells aren't projected on, so their neighbours' counts and shares take in part of that weight.", "The empty d shell of Sr is projected on for the shares, and not for the counts.", "The d shell of Sr is wide enough to take in part of the neighbours' states, so its weight in the filled states can be too high.", "These states are calculated without spin–orbit coupling, which would split Ir 5d and Rb 4p.", "The remaining notes are on the crystal's structure and ground state.", "The gap in r²SCAN is typically 20 to 30% too narrow, by our tests.", "With spin–orbit coupling a gap in r²SCAN is usually too narrow, so it needn't be nearer the real one than the gap without."], "values": {"filled_shells": {"Rb 4p": {"electrons_per_atom": 6.0, "centre_eV": -9.1, "lower_mark_eV": -9.2, "upper_mark_eV": -8.4}, "Ir 5d": {"electrons_per_atom": 8.2, "centre_eV": -1.0, "lower_mark_eV": -3.8, "upper_mark_eV": 0.0}, "H 1s": {"electrons_per_atom": 1.3, "centre_eV": -2.13, "lower_mark_eV": -4.8, "upper_mark_eV": -0.8}}, "shares_within_0.3_eV_of_the_valence_band_top_percent": {"Ir 5d": 92, "H 1s": 3, "Sr 4d": 2, "the rest": 3}, "shares_within_0.3_eV_of_the_conduction_band_bottom_percent": {"Sr 4d": 43, "Ir 5d": 27, "H 1s": 19, "the rest": 11}, "shares_of_the_highest_filled_state_percent": {"Ir 5d": 96, "H 1s": 1, "the rest": 3}, "shares_of_the_lowest_empty_state_percent": {"Sr 4d": 39, "Ir 5d": 29, "H 1s": 21, "the rest": 11}}, "structure": {"cell": {"a": 7.922}, "sites": [["Rb", "4a", 0, 0, 0], ["Sr", "4b", 0.5, 0.5, 0.5], ["Ir", "4c", 0.25, 0.25, 0.25], ["H", "24g", 0.0383, 0.25, 0.25]], "relaxed_in": "r²SCAN", "starting_structure": "a calculated one, made by putting other elements into a structure from the Materials Project or the Crystallography Open Database and relaxing it with the learned potential PET-OMat"}, "ground_state": {"method": "r²SCAN", "program": "our DFT code", "energy_above_hull_meV_per_atom": 0, "magnetic_order": "none"}, "notes_on_the_results": {"notes": ["The highest energy at which Rb 4p holds most of the states is −9.00 eV, and the next band begins 3.20 eV above that."]}, "run_times": {"this_property": ["Our DFT code, r²SCAN single point with density of states, 2 runs (9 atoms, 6×6×6 k-mesh, 12×12×12 k-mesh for the density of states): 18 to 27 s each on 4 vCPUs (Intel Xeon).", "Of these, the runs added for the analysis of the shells (methods run: r²SCAN) used 1.8 vCPU-minutes.", "Of these, the runs added for the analysis of the band edges (methods run: r²SCAN) used 72 vCPU-seconds.", "A calculation may also rest on runs that weren't added for it."]}}